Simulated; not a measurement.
{"formula": "TaNbW", "space_group": "Cmcm", "property": "relaxed structure and formation energy", "method": {"name": "r²SCAN", "program": "dft", "known_error": "On alloys and other crystals with few anions or none in our tests, it missed measured formation enthalpies by 0.05 eV per atom and volumes by 1.5% on average. Its competing phases and elements may have used any of our builds. Put on one zero, their energies agreed within 0.13 meV per atom in nine of ten, but about one magnetic run in fifty ended in another state."}, "notes": ["A learned potential took the relaxation's first steps, and DFT finished it. No distortion of lower symmetry was looked for, except any that an order of spins or orbitals brings, so the crystal may be unstable against one.", "The values with spin–orbit coupling rest on a further run, with no atom moved. All the others leave it out.", "The hull is built from a list of measured and predicted phases of these elements, in the same method. Most of those were relaxed by a learned potential and then loosely by DFT, which in a few left the potential's cell as it was.", "In our tests the cohesive energies of 22 transition metals missed by 0.4 eV per atom on average, and a compound carries its elements' errors in proportion.", "The states at the Fermi level are averaged over about 0.1 eV.", "The formation energy is relative to bcc Ta, bcc Nb and bcc W."], "values": {"formation_energy_eV_per_atom": -0.05, "energy_above_hull_meV_per_atom": 22, "cohesive_energy_eV_per_atom": 7.5, "band_gap_eV": 0.0, "states_at_fermi_level_per_eV_per_atom": 0.95, "unenhanced_sommerfeld_coefficient_mJ_per_K2_per_mol_of_atoms": 2.24, "density_g_per_cm3": 14.71, "volume_Å3_per_atom": 17.23, "magnetic_order": "none", "formation_energy_with_spin_orbit_eV_per_atom": -0.043, "band_gap_with_spin_orbit_eV": 0.0, "states_at_fermi_level_with_spin_orbit_per_eV_per_atom": 0.94, "dimensions_of_bonding": 3, "is_polar": false, "nearest_neighbours_Å": {"Nb–W": 2.78, "Ta–W": 2.78}, "neighbours": {"Ta": "5 W (2 at 2.78, 2 at 2.79 and 1 at 3.32 Å), 2 Ta at 2.88 Å and 7 Nb (2 at 2.88, 1 at 3.16 and 4 at 3.24 Å)", "Nb": "5 W (2 at 2.78, 2 at 2.79 and 1 at 3.34 Å), 7 Ta (2 at 2.88, 1 at 3.16 and 4 at 3.24 Å) and 2 Nb at 2.89 Å", "W": "5 Nb (2 at 2.78, 2 at 2.79 and 1 at 3.34 Å), 5 Ta (2 at 2.78, 2 at 2.79 and 1 at 3.32 Å) and 4 W at 3.24 Å"}, "lowest_mixture_of_other_formulas": [{"formula": "TaW", "space_group": "Imma", "share_of_atoms": 0.667, "formation_energy_eV_per_atom": -0.107, "structure_is_from": "OQMD"}, {"formula": "Nb", "share_of_atoms": 0.333}], "energy_above_that_mixture_meV_per_atom": 22}, "structure": {"cell": {"a": 4.587, "b": 9.82, "c": 4.59}, "sites": [["Ta", "4c", 0, 0.0887, 0.25], ["Nb", "4c", 0, 0.4108, 0.25], ["W", "4c", 0, 0.7507, 0.25]], "relaxed_in": "r²SCAN", "before_relaxation": {"source": "a calculated one from the Alexandria database", "space_group": "Cmcm", "cell": {"a": 4.597, "b": 9.924, "c": 4.59}, "sites": [["Ta", "4c", 0, 0.0885, 0.25], ["Nb", "4c", 0, 0.4115, 0.25], ["W", "4c", 0, 0.7506, 0.25]]}}, "notes_on_the_results": {"notes": ["Another structure of this formula, one from Alexandria in space group C2/m, lies 2 meV per atom below the crystal, which counts as a tie, and has nearly the same volume.", "No lower state came from starting with parallel or opposed spins."]}, "run_times": {"relaxation_and_ground_state": ["The learned potential PET-MAD, first guess at the structure, which DFT may not use (6 atoms): 14 s on 4 vCPUs (AMD EPYC).", "r²SCAN single point, 15 runs: from 13 s (6 atoms, 320 k-points, spin-polarised, light settings) to 57 s (12 atoms, 160 k-points, spin-polarised, light settings) on 4 vCPUs (Intel Xeon), summing to 7.2 min.", "r²SCAN single point, 2 runs (12 atoms, spin-polarised, light settings): 10 s (160 k-points) and 20 s (192 k-points) on 16 vCPUs (Intel Xeon).", "r²SCAN relaxation (6 atoms, 420 k-points, 9 steps): 37 s on 4 vCPUs (Intel Xeon).", "r²SCAN relaxation (6 atoms, 900 k-points, 9 steps): 16 s on 16 vCPUs (Intel Xeon).", "r²SCAN single point with band energies (6 atoms, 480 k-points, bands at 342 k-points): 12 s on 16 vCPUs (Intel Xeon).", "r²SCAN single point with density of states (6 atoms, 300 k-points, 2,400-point k-mesh for the density of states): 9 s on 16 vCPUs (Intel Xeon).", "r²SCAN+SOC single point with density of states (6 atoms, 300 k-points, 2,400-point k-mesh for the density of states): 28 s on 16 vCPUs (Intel Xeon).", "Together these used 57 vCPU-minutes."]}}